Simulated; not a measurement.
{"formula": "YAgSnS4", "space_group": "Imma", "property": "electric field gradients and quadrupole couplings", "method": {"name": "r²SCAN", "program": "dft", "known_error": "In our tests on 74 crystals, 83 quadrupole couplings of various elements lay typically 10% from the measured ones, and within 25% four times in five, though small ones can be far off."}, "notes": ["The gradients are for atoms at rest. Vzz is the tensor's principal value of largest size. A coupling is the size of eQVzz/h, for the isotope's tabulated quadrupole moment Q (Stone, IAEA, INDC(NDS)-0833, 2021). A site's number counts its element's sites in the structure's order.", "Spin–orbit coupling is left out, which can move the gradients at and beside Sn. In our tests it moved some heavy elements' by next to nothing, and Bi's in Bi₂Se₃ by over half.", "The remaining notes are on the crystal's structure and ground state.", "r²SCAN puts Cu's and Ag's filled d levels too high, so such a compound's gap is typically 0.6 to 1.1 eV too narrow, and can close."], "structure": {"cell": {"a": 7.694, "b": 7.899, "c": 11.025}, "sites": [["Ag", "4e", 0, 0.25, 0.6232], ["Y", "4a", 0, 0, 0], ["Sn", "4c", 0.25, 0.25, 0.25], ["S", "8h", 0, 0.0246, 0.2505], ["S", "8i", 0.2409, 0.25, 0.0178]], "relaxed_in": "r²SCAN", "starting_structure": "a calculated one from the Alexandria database"}, "values": {"sites": {"Ag": {"Vzz_1e21_V_per_m2": 1.8, "asymmetry": 0.46}, "Y": {"Vzz_1e21_V_per_m2": 4.7, "asymmetry": 0.72}, "Sn": {"Vzz_1e21_V_per_m2": -4.28, "asymmetry": 0.59}, "S1": {"Vzz_1e21_V_per_m2": -10.3, "asymmetry": 0.35, "Vzz_axis": "towards a neighbouring Y", "isotope": "33S", "quadrupole_coupling_size_MHz": 17.3, "highest_NQR_line_MHz": 8.81}, "S2": {"Vzz_1e21_V_per_m2": 10.5, "asymmetry": 0.33, "Vzz_axis": "along c (towards a neighbouring Sn)", "isotope": "33S", "quadrupole_coupling_size_MHz": 17.6, "highest_NQR_line_MHz": 8.93}}}, "ground_state": {"method": "r²SCAN", "program": "dft", "energy_above_hull_meV_per_atom": 21, "magnetic_order": "none"}, "notes_on_the_results": {"notes": ["By Löwdin's projections, S1's p orbital along the axis of Vzz holds 1.74 electrons, and the two across it 1.50 each on average; S2's p orbital along the axis of Vzz holds 1.45 electrons, and the two across it 1.69 each on average. These counts move charge from anions to cations, so they compare only between sites with like neighbours, and to about 0.03 electron. In our tests such counts followed large changes of a gradient, but not always those of about 10%."]}, "run_times": {"this_property": ["r²SCAN single point with electric field gradients (14 atoms, 5×5×5 k-mesh): 15 s on 4 vCPUs (AMD EPYC).", "r²SCAN single point (14 atoms, 5×5×5 k-mesh): 27 s on 4 vCPUs (AMD EPYC).", "Together these used 2.8 vCPU-minutes."]}}